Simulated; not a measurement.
{"formula": "Sr6YAl(BO3)6", "space_group": "R-3", "property": "lattice thermal conductivity", "of": {"temperature_K": 600}, "method": {"name": "the phonons' Boltzmann equation with three-phonon, four-phonon and isotope scattering, and wave-like tunnelling between branches, on forces from r²SCAN", "program": "The DFT code, phono3py 4.13 and FourPhonon 1.3, with our own scripts for the force constants", "known_error": "In our test of r²SCAN near 300 K on 7 crystals with such strongly damped phonons, it was typically a factor of 1.4 from the measured value, and mostly too low."}, "notes": ["The crystal is taken as perfectly ordered, and any mixing of its elements on one kind of site, as in a solid solution, would usually lower the conductivity, and greatly if their masses differ widely.", "The conductivity is a mean over directions, for the perfect lattice as it is at 0 K, whether or not that survives to this temperature.", "The force constants were fitted to the forces in 48 randomly displaced supercells, with Born charges found by perturbation theory with r²SCAN.", "The strongest bonds set the cubic forces' share, which says little of a loosely held atom.", "The carriers' medians are weighted by the heat that each mode carries, and that of the free path needn't be the product of the other two. These medians follow whichever modes still carry the heat, so more scattering can raise them.", "Branches are counted from the lowest at each wavevector.", "The phonons' mesh has 135 wavevectors, and a listed mode's share of the heat is that of all its equivalent wavevectors together. The modes nearest Γ also stand for the longer waves that the mesh misses, so their shares, and those of the lowest frequencies, depend on the mesh.", "Tunnelling between branches is in the conductivity, and is left out of the shares of the heat and of the medians.", "The grains' walls are taken to scatter every phonon. The values by axis within one grain have the bulk crystal's tunnelling.", "An element's sites are numbered in the order in which the structure lists them.", "Wavevectors q are in the reciprocal axes of the conventional cell.", "The remaining notes are on the crystal's structure and ground state.", "The gap in r²SCAN is typically 20 to 30% too narrow, by our tests."], "caution": "Some of these results are doubtful; see the notes after them.", "values": {"conductivity_W_per_m_K": 1.5, "conductivity_by_axis_W_per_m_K": {"a": 1.4, "b": 1.4, "c": 1.6}, "isotopically_pure_conductivity_W_per_m_K": 1.5, "conductivity_in_100_nm_grains_W_per_m_K": 1.3, "conductivity_by_axis_within_one_100_nm_grain_W_per_m_K": {"a": 1.3, "b": 1.3, "c": 1.4}, "frequency_below_which_heat_is_carried_in_100_nm_grains_cm-1": {"50%": 58, "90%": 165}, "percent_of_heat_by_the_lowest_three_branches_in_100_nm_grains": 78, "lattice_thermal_diffusivity_mm2_per_s": 0.49, "isochoric_heat_capacity_MJ_per_m3_K": 2.94, "heat_carriers": {"median_free_path_nm": 11, "median_speed_km_per_s": 3.1, "median_lifetime_ps": 2.9, "percent_of_heat_capacity_that_carries_half_the_heat": 0.43}, "frequency_below_which_heat_is_carried_cm-1": {"50%": 57, "90%": 155}, "percent_of_heat_by_frequency_cm-1": {"0 to 50": 41, "50 to 100": 42, "100 to 150": 7, "150 to 200": 4, "200 to 250": 2, "250 to 300": 1, "over 300": 4}, "percent_of_heat_by_branch": {"1": 30, "2": 33, "3": 18, "4": 1, "5": 0, "6": 0, "7 to 96": 17}, "modes_that_carry_the_most_heat": [{"branch": 3, "at": "q = (1/3, 0, 0)", "equivalent_wavevectors": 6, "frequency_cm-1": 60, "speed_km_per_s": 5.1, "lifetime_ps": 2.9, "percent_of_heat": 7.8}, {"branch": 2, "at": "q = (0, 1/3, 1/5)", "equivalent_wavevectors": 6, "frequency_cm-1": 45, "speed_km_per_s": 3.2, "lifetime_ps": 8.4, "percent_of_heat": 7.1}, {"branch": 1, "at": "q = (1/3, 0, 0)", "equivalent_wavevectors": 6, "frequency_cm-1": 32, "speed_km_per_s": 3.0, "lifetime_ps": 6.8, "percent_of_heat": 6.5}, {"branch": 2, "at": "q = (1/3, 0, 0)", "equivalent_wavevectors": 6, "frequency_cm-1": 38, "speed_km_per_s": 3.4, "lifetime_ps": 5.3, "percent_of_heat": 6.5}, {"branch": 1, "at": "q = (0, 1/3, 1/5)", "equivalent_wavevectors": 6, "frequency_cm-1": 42, "speed_km_per_s": 3.2, "lifetime_ps": 7.7, "percent_of_heat": 6.5}, {"branch": 2, "at": "q = (1/3, 0, 1/5)", "equivalent_wavevectors": 6, "frequency_cm-1": 45, "speed_km_per_s": 3.2, "lifetime_ps": 6.3, "percent_of_heat": 5.3}, {"branch": 3, "at": "q = (0, 0, 1/5)", "equivalent_wavevectors": 2, "frequency_cm-1": 50, "speed_km_per_s": 6.3, "lifetime_ps": 5.1, "percent_of_heat": 4.8}, {"branch": 1, "at": "q = (1/3, 0, 1/5)", "equivalent_wavevectors": 6, "frequency_cm-1": 43, "speed_km_per_s": 3.3, "lifetime_ps": 3.4, "percent_of_heat": 3.1}], "heat_capacity_weighted_anharmonic_linewidth_percent_of_frequency": 4.9, "cubic_forces_at_classical_thermal_displacements_percent_of_harmonic": 19, "four_phonon_percent_of_heat_carrying_phonons_scattering": 14, "tunnelling_percent_of_conductivity": 37}, "structure": {"cell": {"a": 12.164, "c": 9.089}, "sites": [["Sr", "18f", 0.042, 0.4725, 0.3045], ["Y", "3a", 0, 0, 0], ["Al", "3b", 0, 0, 0.5], ["B", "18f", 0.0573, 0.1901, 0.244], ["O", "18f", 0.0088, 0.2633, 0.195], ["O", "18f", 0.0312, 0.8701, 0.151], ["O", "18f", 0.0413, 0.1494, 0.3884]], "relaxed_in": "r²SCAN", "starting_structure": "a calculated one from the Materials Cloud three-dimensional crystals database, as copied in the data set Massive Atomic Diversity"}, "ground_state": {"method": "r²SCAN", "program": "dft", "energy_above_hull_meV_per_atom": 0, "magnetic_order": "none"}, "notes_on_the_results": {"notes": ["The conductivity would be 12% higher without four-phonon scattering, and unchanged in the relaxation-time approximation.", "Our own correction for the longest sound waves, which phono3py's mesh samples poorly, gives 14% of the conductivity.", "Tunnelling isn't calculated again for the mean values without four-phonon scattering, with one isotope of each element and in grains, but is held at 0.53 W/(m K).", "By the fitted force constants, the lowest optical mode at Γ is 96 cm⁻¹, moving the atoms mostly perpendicular to c, with 87% of its kinetic energy on Sr and 11% on O; and the lowest mode of the waves that double the cell, at q = (1/2, 0, 1/2), is 68 cm⁻¹, with 74% of its kinetic energy on Sr and 19% on O (10% on O3).", "At 600 K its phonons are strongly damped. Heat then also shifts their frequencies, which is left out, and can change the value by a third or more.", "A separate calculation of its harmonic spectrum, by frozen waves, found no imaginary mode at its own wavevectors."]}, "run_times": {"this_property": ["Drawing of randomly displaced supercells: 3 s on 4 vCPUs (Intel Xeon).", "r²SCAN single point, 50 runs: from 10 s (128 atoms, 2 k-points) to 56 s (160 atoms, 2×2×2 k-mesh) on 16 vCPUs (AMD EPYC), summing to 17 min.", "r²SCAN single point, 2 runs (96 atoms, 2 k-points): 24 to 26 s each on 4 vCPUs (AMD EPYC).", "r²SCAN DFPT permittivity and Born charges with their ground state (32 atoms, 3×3×3 k-mesh, further k-points of its own for the field's response): 17 s on 16 vCPUs (AMD EPYC).", "phono3py and FourPhonon, phonon Boltzmann transport with three-phonon scattering and randomly sampled four-phonon processes, after a fit of force constants to given forces (32 atoms, 135 three-phonon q-points): 5.2 min on 16 vCPUs (Intel Xeon).", "Together these used 6.0 vCPU-hours."]}}